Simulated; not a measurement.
{"formula": "Gd0.5Bi1.5Sn2O7", "space_group": "Fd-3m", "property": "random alloy", "of": {"alloy": "(Gd1-xBix)2Sn2O7", "x": 0.75}, "method": {"name": "r²SCAN on a special quasirandom cell of 88 atoms, at 0 K and without the entropy of mixing; the gap is HSE06's without spin–orbit coupling, from that cell's highest filled level to its lowest empty one", "program": "The DFT code, and icet 4.0 for the arrangement", "known_error": "In our tests on crystals other than halides to which it gave 4 to 6 eV, HSE06 missed 14 measured band gaps by 0.4 eV on average, nearly always too narrow, and 28 edges of absorption by as much, either way."}, "notes": ["The gap is that of one small arrangement, whose outermost levels may lie on a few atoms, so it can differ in a larger cell.", "In our tests two codes' mixing energies differed by up to 1.3 meV per atom, which here would be 0.04 eV in the interaction parameter.", "r²SCAN can choose the wrong magnetic order for an end member, or give one to a crystal that really has none.", "Spin–orbit coupling is left out, which may narrow the gap.", "The cell holds only 4 Gd atoms, so it is a rough stand-in for a random alloy.", "The distances are means over each shared site's 8 nearest atoms in the structure that is given, and leave out any bond that the cell has formed since."], "caution": "Some of these results are doubtful; see the notes after them.", "values": {"band_gap_eV": 4.29, "mixing_energy_meV_per_atom": -12.4, "interaction_parameter_eV_per_shared_site": -0.364, "formation_energy_eV_per_atom": -1.921, "net_spin_moment_μB_per_atom": 0.0, "mean_sizes_of_spin_moments_in_atomic_spheres_μB": {"Gd": 6.85}, "density_g_per_cm3": 8.16, "volume_Å3_per_atom": 13.71, "volume_above_vegards_law_percent": 1.7, "mean_lengths_of_the_given_structures_bonds_Å": {"Gd–O": 2.49, "Bi–O": 2.57}}, "structure": {"origin_choice": 2, "cell": {"a": 10.647}, "sites": [[{"Gd": 0.25, "Bi": 0.75}, "16c", 0, 0, 0], ["Sn", "16d", 0.5, 0.5, 0.5], ["O", "8a", 0.125, 0.125, 0.125], ["O", "48f", 0.4212, 0.125, 0.125]], "relaxed_in": "r²SCAN", "starting_structure": "one between the relaxed Gd2Sn2O7 and Bi2Sn2O7, both begun in the structure of Gd2Sn2O7, which is a calculated one from the Materials Project"}, "ground_state": {"method": "r²SCAN", "program": "dft", "energy_above_hull_meV_per_atom": 4}, "notes_on_the_results": {"notes": ["The cell didn't keep the structure that is given, since the atoms of one kind of site moved 0.29 Å together, so its values are those of a distorted form.", "By a learned potential, Bi2Sn2O7 would distort in this structure and gain 13 meV per atom. Its energy and volume leave that out, while the alloy's cell was free to distort, so the mixing energy may be too low, and the departure from Vegard's law may be the distortion's.", "Among measured and predicted phases the hull is of Bi2Sn2O7 (Cc) and Gd2Sn2O7 (Fd-3m), and lies 16 meV per atom below the end members in this structure, from which the mixing energy is taken.", "The cell's spins were started in the antiferromagnetic order that was found for Gd2Sn2O7. No other start was tried, so a lower state may exist, and a real alloy's spins may be disordered. The mixing energy is taken from each end member's own lowest state, which for Bi2Sn2O7 has no moments.", "The structure is the supercell's average, in Gd2Sn2O7's symmetry, and the atoms lie up to 0.40 Å from its sites. A learned potential took the relaxation's first steps, and DFT finished it.", "The formation energy is relative to rhombohedral Bi, ferromagnetic hcp Gd, grey Sn and O₂ molecules."]}, "run_times": {"this_property": ["r²SCAN single point, 8 runs (22 atoms, spin-polarised): from 6 s (3×3×3 k-mesh, light settings) to 40 s (5×5×5 k-mesh) on 4 vCPUs, summing to 2.2 min.", "r²SCAN single point, 2 runs (44 atoms, 32 k-points, spin-polarised, light settings): 14 to 15 s each on 16 vCPUs (AMD EPYC).", "r²SCAN relaxation (22 atoms, 3×3×3 k-mesh, spin-polarised, 5 steps): 15 s on 4 vCPUs (Intel Xeon 6975P-C).", "r²SCAN single point with band energies (22 atoms, 5×5×5 k-mesh, bands at 51 k-points, spin-polarised): 4 s on one H100 GPU.", "r²SCAN single point with band energies, 2 runs (22 atoms, spin-polarised): 25 s (3×3×3 k-mesh, bands at 10 k-points) and 68 s (5×5×5 k-mesh, bands at 4 k-points) on 4 vCPUs (Intel Xeon).", "r²SCAN+SOC single point with band energies (22 atoms, 3×3×3 k-mesh, bands at 10 k-points): 99 s on 16 vCPUs (AMD EPYC).", "The learned potential PET-MAD, first guess at the structure, which DFT may not use (22 atoms): 11 s on 4 vCPUs (AMD EPYC).", "r²SCAN single point, 3 runs (22 atoms): from 10 s (3×3×3 k-mesh, spin-polarised) to 17 s (4×4×4 k-mesh, spin-polarised) on 4 vCPUs (AMD EPYC), summing to 37 s.", "r²SCAN single point (88 atoms, 36 k-points, spin-polarised): 3.7 min on 16 vCPUs (AMD EPYC).", "r²SCAN relaxation, 3 runs (22 atoms, 3×3×3 k-mesh): from 7 s (2 steps) to 11 s (6 steps) on 4 vCPUs (AMD EPYC), summing to 29 s.", "r²SCAN relaxation (88 atoms, 12 k-points, spin-polarised, 7 steps): 3.1 min on 16 vCPUs (AMD EPYC).", "r²SCAN single point with band energies, 3 runs (22 atoms, 3×3×3 k-mesh): from 7 s (bands at 6 k-points) to 13 s (bands at 21 k-points) on 4 vCPUs (AMD EPYC), summing to 28 s.", "r²SCAN single point with band energies, 3 runs (88 atoms, 36 k-points, spin-polarised): from 5.3 min (bands at 37 k-points) to 7.1 min (bands at 44 k-points) on 16 vCPUs (AMD EPYC), summing to 19 min.", "The learned potential PET-OMat, relaxations of the shaken end members, with the choice of their supercell (88 atoms): 42 s on 4 vCPUs (Intel Xeon).", "icet and the learned potential PET-OMat, search for a special quasirandom structure, and its relaxation to start DFT from (88 atoms): 37 s on 4 vCPUs (Intel Xeon).", "HSE06 single point with band energies (88 atoms, 8 k-points, bands at 3 k-points, spin-polarised): 8.7 min on 32 vCPUs (AMD EPYC).", "Together these used 12 vCPU-hours and 4 s of an H100.", "Of these, the runs added for a random alloy's supercell (methods run: r²SCAN, a learned potential, HSE06) used 12 vCPU-hours and 4 s of an H100.", "A calculation may also rest on runs that weren't added for it.", "Its runs, timed or not, include those on its pure end members."]}}